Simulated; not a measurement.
{"formula": "TaNb2Ru", "space_group": "P4/mmm", "property": "orbital make-up of the electronic states", "method": {"name": "r²SCAN, with Löwdin's projections of the states", "program": "our DFT code", "known_error": "In our tests on 61 crystals, our DFT code and VASP agreed within 0.05 eV on a centre and 1 point on a share nine times in ten, but another choice of orbitals often changes a share by 10 to 60% of itself, and typically moves a centre by 0.1 eV, or by 0.3 for an early metal's d and 0.7 for a metal's p."}, "notes": ["Our DFT code projects the states on free atoms' orbitals, made orthogonal by Löwdin's method, and our own script averages over energy, so counts and shares are approximate.", "A shell's centre is the mean energy of the middle 80% of its filled states, over all its element's atoms, and its marks are the means around their 10% and 90% points. Its count includes its share of the bonds, so a formally empty shell has one too.", "Energies are from the Fermi level, and states are counted down to −12 eV, or −17 for Ta 5d and Nb 4d. A shell may have gaps between its marks, so its centre is a mean and needn't be a level. Weight in a distant band can pull a mark far out, and the centre too.", "Densities of states are of both spins, and are converged to about 5%, except beside narrow peaks and in dips. Those at the Fermi level are averaged over about 0.1 eV, so beside a steep edge they take in its tail.", "The rest of the states lies in shells that aren't named, such as most elements' outer s, or in no orbital, as between the atoms. Most metals' empty p shells aren't projected on, so their neighbours' counts and shares take in part of that weight.", "These states are calculated without spin–orbit coupling, which would split Ta 5d."], "caution": "The crystal's structure or ground state is in some doubt; see the notes after the results.", "values": {"filled_shells": {"Ta 5d": {"electrons_per_atom": 4.0, "centre_eV": -2.07, "lower_mark_eV": -4.1, "upper_mark_eV": -0.6}, "Nb 4d": {"electrons_per_atom": 4.1, "centre_eV": -2.52, "lower_mark_eV": -4.5, "upper_mark_eV": -0.7}, "Ru 4d": {"electrons_per_atom": 7.3, "centre_eV": -3.08, "lower_mark_eV": -4.5, "upper_mark_eV": -1.3}}, "states_at_the_fermi_level_per_eV_per_atom": 0.43, "mean_states_per_eV_per_atom_in_ranges_from_the_fermi_level": {"−1.5 to 0 eV": 0.9, "−0.3 to 0 eV": 0.47, "0 to 0.3 eV": 0.56, "0 to 1.5 eV": 0.97}, "shares_at_the_fermi_level_percent": {"Nb 4d": 42, "Ta 5d": 24, "Ru 4d": 22, "the rest": 13}, "states_at_the_fermi_level_per_eV_per_atom_of_its_element": {"Ta 5d": 0.41, "Nb 4d": 0.36, "Ru 4d": 0.38}}, "structure": {"cell": {"a": 3.217, "c": 6.519}, "sites": [["Ta", "1a", 0, 0, 0], ["Nb", "2h", 0.5, 0.5, 0.2569], ["Ru", "1b", 0, 0, 0.5]], "relaxed_in": "r²SCAN", "starting_structure": "a calculated one from the Alexandria database"}, "ground_state": {"method": "r²SCAN", "program": "our DFT code", "energy_above_hull_meV_per_atom": 46, "magnetic_order": "none"}, "notes_on_the_results": {"notes": ["Within 1.5 eV of the Fermi level the density of states, per eV and atom and averaged over about 0.1 eV, is highest (1.40) at +1.45 eV. Within 1.5 eV of the Fermi level it is lowest (0.43) at the Fermi level.", "The remaining notes are on the crystal's structure and ground state.", "Another structure of this formula, one from OQMD in space group F-43m, lies 29 meV per atom below the crystal."]}, "run_times": {"this_property": ["Our DFT code, r²SCAN single point with density of states (4 atoms, 726 k-points, 4,000-point k-mesh for the density of states): 24 s on 4 vCPUs (Intel Xeon)."]}}